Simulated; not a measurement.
{"formula": "YMgAlGe2", "space_group": "P3m1", "property": "band gap", "method": {"name": "HSE06, without phonons or spin–orbit coupling", "program": "dft", "known_error": "In our tests HSE06 closed several narrow gaps, of up to 0.3 eV, and an optical one of 0.75 eV. A zero can also be false where the real crystal has a lower symmetry."}, "structure": {"cell": {"a": 4.263, "c": 6.914}, "sites": [["Y", "1a", 0, 0, 0], ["Mg", "1b", "1/3", "2/3", 0.3571], ["Al", "1c", "2/3", "1/3", 0.6202], ["Ge", "1b", "1/3", "2/3", 0.7494], ["Ge", "1c", "2/3", "1/3", 0.2396]], "relaxed_in": "r²SCAN", "starting_structure": "a calculated one from the Materials Project"}, "values": {"band_gap_eV": 0.0}, "ground_state": {"method": "r²SCAN", "program": "dft", "energy_above_hull_meV_per_atom": 0, "band_gap_eV": 0.0, "magnetic_order": "none"}, "notes_on_the_results": {"notes": ["The valence and conduction bands overlap, by at least 0.52 eV."]}, "run_times": {"this_property": ["HSE06 single point with band energies (5 atoms, 196 k-points, bands at 4 k-points): 21 s on 16 vCPUs (AMD EPYC)."]}}